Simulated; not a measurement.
{"material": "amorphous Hf₅₅Sr₂₅La₂₀ oxide", "family": "amorphous high-κ oxides", "design": {"base": "Hf", "second": "Sr", "second_percent": 25, "third": "La", "third_percent": 20, "fourth": null, "fourth_percent": 0, "nitrogen": 0}, "nominal_atomic_percent": {"Hf": 20.75, "La": 7.55, "O": 62.26, "Sr": 9.43}, "method": "One cell of this glass, which learned potentials quenched from the melt and DFT then relaxed. One cell's values scatter about the glass's. Springs kept the hot anions from pairing. So fast a quench leaves more disorder than a real glass has, and the composition may really crystallise or unmix. VASP then calculated the cells in r²SCAN+rVV10 at one k-point, without spin. A cell counts as relaxed if no force is over 0.15 eV/Å. A learned potential proposes how the ions follow a strain or a field, and directions in which it slides are pinned. That can leave one cell's modulus a fifth too high. The moduli are Voigt's averages, an upper bound. Neighbours are counted within 1.32 times the cation's usual distance to its three nearest anions, and their means are over the cations. The mean bond length averages each kind of bond's median. The formation energy is from the elements' crystals and molecules, whose runs had their own cutoff and k-meshes, with no correction. The electrons' responses are plain r²SCAN's. The spectrum is of independent electrons on a finer mesh, with the empty bands raised by HSE06's shift. Tauc's line is fitted where α is 30,000 to 200,000 per cm, and no gap is given where it ends well below the cells' lowest transitions. The index is at 633 nm, from ε∞ in a finite field, with that spectrum's dispersion.", "check_against_measurements": {"summary": "Against measurements on dense films and bulk glasses of oxides and oxynitrides, this method's mean error, and its root-mean-square error in a change, were: density 1% low and 5% (45 cases); Young's modulus 18% low and 21% (29 cases); index 1% high and 3% (34 cases); dielectric constant κ 3% low and 37% (76 cases); Tauc gap 13% low and 23% (31 cases, and 1 with no value). Over amorphous materials of all sorts, they were 1% high and 2% for 50 bond lengths, and 1% high and 13% for 53 coordination numbers. No formation energy or thermal conductivity was compared.", "properties": {"density": {"bar": "met", "least_change_taken_as_resolved": "12%"}, "Young's modulus": {"bar": "missed, with an error in a change of 21% (23% among films), against a bar of 11% and 64% for predicting no change", "least_change_taken_as_resolved": "26%"}, "refractive index": {"bar": "missed, with an error in a change of 4.1% among films, against a bar of 3.5% and 19% for predicting no change", "least_change_taken_as_resolved": "7%"}, "dielectric constant κ": {"bar": "missed, with an error in a change of 37% (45% among films), against a bar of 15% and 90% for predicting no change", "least_change_taken_as_resolved": "57%"}, "Tauc gap": {"bar": "missed, with an error in a change of 23%, against a bar of 9% and 39% for predicting no change", "least_change_taken_as_resolved": "26%"}, "mean bond length": {"bar": "missed, with an error in a change of 2.7% among films, against a bar of 2% and 22% for predicting no change", "least_change_taken_as_resolved": "4%"}, "mean coordination number": {"bar": "missed, with an error in a change of 13% (15% among films), against a bar of 10% and 69% for predicting no change", "least_change_taken_as_resolved": "17%"}}}, "atoms_in_the_cell": {"Hf": 21, "La": 8, "O": 63, "Sr": 9}, "density_g_per_cm3": 7.386, "youngs_modulus_gpa": 89.0, "mean_coordination": 6.421, "mean_bond_length_angstrom": 2.301, "formation_energy_ev_per_atom": -3.637, "static_dielectric_constant": 18.931, "refractive_index": 1.985, "tauc_gap_ev": 5.285, "bulk_modulus_gpa": 82.38, "shear_modulus_gpa": 33.714, "electronic_dielectric_constant": 3.828, "hse06_gap_between_levels_at_gamma_ev": 4.612, "failures": [], "structure_from_the_learned_potential": {"cubic_cell_side_angstrom": 11.463, "positions_angstrom": {"Hf": [[11.145, 10.872, 6.583], [9.448, 0.406, 0.998], [5.419, 8.675, 3.473], [3.718, 4.664, 7.054], [9.623, 3.049, 2.57], [8.936, 4.455, 7.907], [0.257, 6.066, 3.19], [8.265, 8.949, 1.734], [10.33, 2.37, 10.227], [0.706, 10.577, 9.551], [10.391, 8.5, 4.341], [1.679, 0.851, 0.652], [8.97, 1.729, 5.687], [0.569, 5.134, 8.805], [2.855, 7.351, 9.465], [3.154, 10.9, 3.445], [7.958, 10.191, 5.531], [5.076, 10.326, 7.968], [6.66, 3.794, 1.395], [5.206, 6.56, 1.05], [0.088, 11.452, 3.393]], "La": [[8.013, 5.932, 4.406], [2.596, 1.654, 8.574], [0.255, 8.713, 0.935], [6.383, 0.613, 2.697], [3.383, 2.746, 2.85], [9.14, 5.865, 11.283], [4.317, 5.538, 4.074], [1.426, 4.517, 0.733]], "O": [[11.298, 4.154, 10.455], [10.773, 4.198, 7.33], [6.115, 7.282, 4.747], [4.497, 3.077, 8.261], [4.041, 4.839, 1.283], [0.032, 8.95, 6.033], [1.213, 6.914, 8.135], [8.952, 0.855, 10.474], [2.019, 5.653, 10.299], [8.692, 3.581, 9.738], [0.203, 1.318, 9.252], [9.156, 7.562, 2.928], [2.251, 2.588, 11.303], [5.507, 4.735, 6.098], [9.052, 11.347, 6.87], [10.142, 10.109, 2.128], [3.221, 3.47, 5.294], [5.694, 2.888, 2.97], [4.134, 7.57, 11.064], [1.881, 3.911, 7.849], [9.155, 8.325, 0.023], [5.992, 10.781, 9.628], [7.266, 9.798, 3.605], [2.461, 11.429, 10.403], [4.154, 5.999, 8.584], [4.811, 10.272, 2.326], [4.157, 7.408, 2.614], [10.06, 10.517, 4.69], [9.844, 1.066, 2.99], [8.758, 8.365, 5.609], [10.669, 2.183, 0.732], [10.58, 9.896, 8.489], [8.101, 2.706, 7.161], [3.44, 0.724, 1.54], [8.64, 4.53, 1.648], [6.565, 5.449, 11.411], [7.766, 10.768, 0.929], [0.58, 8.107, 3.221], [1.436, 10.944, 4.758], [11.309, 11.084, 11.413], [9.977, 5.948, 9.115], [4.338, 0.507, 7.364], [6.593, 9.629, 6.909], [3.992, 9.492, 4.654], [8.119, 5.924, 6.915], [1.476, 8.824, 10.278], [6.451, 8.175, 1.52], [4.195, 0.94, 4.105], [11.188, 4.114, 3.046], [1.182, 1.579, 2.686], [10.662, 6.436, 4.879], [2.011, 5.239, 3.235], [1.407, 11.023, 7.684], [3.828, 8.813, 8.252], [11.318, 6.317, 1.191], [5.808, 2.707, 11.443], [1.472, 10.534, 2.072], [7.371, 0.724, 4.959], [10.99, 1.357, 5.691], [6.329, 5.522, 2.633], [3.297, 6.342, 5.97], [8.85, 3.338, 4.432], [7.996, 2.019, 1.571]], "Sr": [[5.906, 7.019, 7.106], [8.421, 10.119, 9.689], [4.375, 10.09, 11.449], [4.366, 4.277, 10.367], [5.42, 2.224, 5.891], [10.239, 7.547, 7.416], [0.744, 3.523, 5.443], [2.344, 8.526, 6.156], [6.815, 1.877, 9.531]]}}, "structure_relaxed_by_dft": {"cubic_cell_side_angstrom": 11.438, "positions_angstrom": {"Hf": [[11.155, 10.868, 6.563], [9.397, 0.424, 0.993], [5.415, 8.642, 3.468], [3.713, 4.64, 7.045], [9.62, 3.052, 2.555], [8.897, 4.435, 7.892], [0.294, 6.09, 3.19], [8.243, 8.943, 1.736], [10.292, 2.367, 10.183], [0.707, 10.565, 9.527], [10.376, 8.478, 4.356], [1.686, 0.841, 0.646], [8.966, 1.732, 5.666], [0.553, 5.124, 8.801], [2.838, 7.324, 9.442], [3.147, 10.851, 3.459], [7.956, 10.185, 5.509], [5.057, 10.288, 7.932], [6.638, 3.781, 1.397], [5.197, 6.541, 1.044], [0.072, 0.005, 3.392]], "La": [[8.014, 5.905, 4.392], [2.588, 1.647, 8.523], [0.241, 8.714, 0.921], [6.324, 0.61, 2.676], [3.363, 2.724, 2.875], [9.139, 5.847, 11.272], [4.335, 5.504, 4.064], [1.399, 4.485, 0.751]], "O": [[11.239, 4.16, 10.459], [10.735, 4.108, 7.351], [6.107, 7.254, 4.736], [4.508, 3.065, 8.255], [4.05, 4.808, 1.297], [0.022, 8.937, 6.041], [1.19, 6.905, 8.121], [8.923, 0.856, 10.44], [2.008, 5.621, 10.272], [8.648, 3.578, 9.728], [0.191, 1.308, 9.194], [9.154, 7.556, 2.92], [2.234, 2.578, 11.264], [5.506, 4.708, 6.081], [9.061, 11.345, 6.84], [10.102, 10.118, 2.103], [3.203, 3.434, 5.302], [5.681, 2.901, 2.995], [4.118, 7.539, 11.04], [1.875, 3.909, 7.828], [9.134, 8.305, 0.017], [5.962, 10.74, 9.599], [7.251, 9.778, 3.586], [2.474, 11.405, 10.376], [4.145, 5.975, 8.574], [4.774, 10.227, 2.317], [4.145, 7.381, 2.608], [10.034, 10.487, 4.668], [9.796, 1.071, 2.997], [8.732, 8.341, 5.588], [10.606, 2.192, 0.72], [10.558, 9.892, 8.475], [8.06, 2.692, 7.137], [3.443, 0.738, 1.567], [8.615, 4.53, 1.666], [6.565, 5.434, 11.384], [7.717, 10.749, 0.917], [0.6, 8.124, 3.232], [1.422, 10.903, 4.757], [11.294, 11.09, 11.38], [9.957, 5.922, 9.077], [4.349, 0.513, 7.341], [6.604, 9.618, 6.905], [4.001, 9.459, 4.673], [8.1, 5.918, 6.898], [1.49, 8.812, 10.273], [6.437, 8.145, 1.52], [4.203, 0.91, 4.119], [11.184, 4.149, 2.951], [1.138, 1.603, 2.649], [10.674, 6.407, 4.887], [2.028, 5.223, 3.25], [1.438, 10.985, 7.666], [3.82, 8.763, 8.225], [11.33, 6.348, 1.18], [5.784, 2.674, 11.431], [1.481, 10.529, 2.07], [7.371, 0.732, 4.924], [10.998, 1.351, 5.618], [6.326, 5.515, 2.627], [3.305, 6.319, 5.964], [8.909, 3.373, 4.443], [7.97, 2.025, 1.572]], "Sr": [[5.878, 7.002, 7.085], [8.392, 10.093, 9.667], [4.352, 10.042, 11.414], [4.333, 4.256, 10.357], [5.433, 2.219, 5.88], [10.184, 7.563, 7.431], [0.718, 3.562, 5.411], [2.323, 8.478, 6.142], [6.758, 1.864, 9.486]]}}, "run_times": ["melt and quench on the learned potential PET-MAD-S 1.6 (with VASP's single points, to correct its pressure), 6 runs (96 to 103 atoms): 7,459 to 9,236 s each on 4 vCPUs (AMD EPYC, Intel Xeon).", "r²SCAN+rVV10 relaxation in VASP, 6 runs (96 to 103 atoms): 685 to 2,712 s each on 16 vCPUs (AMD EPYC).", "r²SCAN response to a field in VASP, 4 runs (96 to 103 atoms): 2,428 to 4,206 s each on 16 vCPUs (AMD EPYC).", "r²SCAN+rVV10 force constants in VASP, 4 runs (96 to 103 atoms): 793 to 4,722 s each on 16 vCPUs (AMD EPYC, Intel Xeon).", "r²SCAN+rVV10 elastic constants in VASP, 6 runs (96 to 103 atoms): 1,624 to 4,011 s each on 16 vCPUs (AMD EPYC).", "HSE06 levels in VASP, 4 runs (96 to 103 atoms): 426 to 1,035 s each on 16 vCPUs (AMD EPYC).", "r²SCAN optical spectrum in VASP, 4 runs (96 to 103 atoms): 1,130 to 2,276 s each on 16 vCPUs (AMD EPYC).", "r²SCAN response to a field in VASP (again, by damped steps, as the Born charges had missed their sum rule) (103 atoms): 1,940 s on 16 vCPUs (Intel Xeon)."]}